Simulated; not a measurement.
{"formula": "HgAl2Te4", "space_group": "I-4", "property": "orbital make-up of the electronic states", "method": {"name": "r²SCAN+rVV10, with Löwdin's projections of the states", "program": "our DFT code", "known_error": "In our tests on 61 crystals, our DFT code and VASP agreed within 0.05 eV on a centre and 1 point on a share nine times in ten, but another choice of orbitals often changes a share by 10 to 60% of itself, and typically moves a centre by 0.1 eV, or by 0.3 for an early metal's d and 0.7 for a metal's p."}, "notes": ["Our DFT code projects the states on free atoms' orbitals, made orthogonal by Löwdin's method, and our own script averages over energy, so counts and shares are approximate.", "A shell's centre is the mean energy of the middle 80% of its filled states, over all its element's atoms, and its marks are the means around their 10% and 90% points. Its count includes its share of the bonds, so a formally empty shell has one too.", "Energies are from the valence-band top, and states are counted down to −17 eV. A shell may have gaps between its marks, so its centre is a mean and needn't be a level. Weight in a distant band can pull a mark far out, and the centre too.", "The shares of the highest filled and the lowest empty state are means over any states that are degenerate with them. Those within 0.3 eV can differ, since a flatter band nearby can outweigh that state.", "These states are calculated without spin–orbit coupling, which would split Hg 5d and Te 5p.", "The remaining notes are on the crystal's structure and ground state.", "The gap in r²SCAN+rVV10 is typically 20 to 30% too narrow, by our tests.", "With spin–orbit coupling a gap in r²SCAN+rVV10 is usually too narrow, so it needn't be nearer the real one than the gap without."], "caution": "Some of these results are doubtful; see the notes after them.", "structure": {"cell": {"a": 6.176, "c": 11.795}, "sites": [["Hg", "2a", 0, 0, 0], ["Al", "2b", 0, 0, 0.5], ["Al", "2c", 0, 0.5, 0.25], ["Te", "8g", 0.2243, 0.2465, 0.6386]], "relaxed_in": "r²SCAN+rVV10", "starting_structure": "a calculated one from the Materials Project"}, "values": {"filled_shells": {"Hg 5d": {"electrons_per_atom": 10.0, "centre_eV": -6.65, "lower_mark_eV": -6.8, "upper_mark_eV": -6.0}, "Al 3p": {"electrons_per_atom": 1.8, "centre_eV": null, "lower_mark_eV": null, "upper_mark_eV": -1.3}, "Te 5s": {"electrons_per_atom": 1.7, "centre_eV": -10.79, "lower_mark_eV": -11.5, "upper_mark_eV": -6.3}, "Te 5p": {"electrons_per_atom": 4.5, "centre_eV": -2.15, "lower_mark_eV": -5.1, "upper_mark_eV": -0.5}}, "shares_within_0.3_eV_of_the_valence_band_top_percent": {"Te 5p": 90, "Al 3p": 3, "Hg 5d": 2, "Te 5s": 1, "the rest": 4}, "shares_within_0.3_eV_of_the_conduction_band_bottom_percent": {"Te 5p": 35, "Al 3p": 6, "Te 5s": 6, "the rest": 53}, "shares_of_the_highest_filled_state_percent": {"Te 5p": 92, "Hg 5d": 2, "Al 3p": 1, "Te 5s": 1, "the rest": 4}, "shares_of_the_lowest_empty_state_percent": {"Te 5p": 40, "the rest": 60}}, "ground_state": {"method": "r²SCAN+rVV10", "program": "our DFT code", "energy_above_hull_meV_per_atom": 0, "magnetic_order": "none"}, "notes_on_the_results": {"notes": ["Part of Al 3p lies far down, among the s bands, which pull its lower mark down to −11.0 eV, and can pull its centre too, which comes out at −4.64 eV, so neither is given as a value.", "The rest of the states lies in shells that aren't named, such as most elements' outer s, or in no orbital, as between the atoms. At the conduction-band bottom it is so large that the named shells are a poor description. Most metals' empty p shells aren't projected on, so their neighbours' counts and shares take in part of that weight."]}, "run_times": {"this_property": ["Our DFT code, r²SCAN+rVV10 single point with density of states (7 atoms, 5×5×5 k-mesh, 10×10×10 k-mesh for the density of states): 18 s on 16 vCPUs (AMD EPYC)."]}}